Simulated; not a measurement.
{"formula": "Sc2Te3", "space_group": "Fddd", "property": "band gap under pressure", "method": {"name": "r²SCAN+rVV10, from cells of slightly less and more volume with the shape and atoms relaxed, at 0 K", "program": "dft", "known_error": "In our tests of r²SCAN on nine mostly stiff crystals without moments, the gap's dE/d ln V was on average 1.0 eV from the measured one and its dE/dP 7 meV per GPa, though a soft crystal's error per GPa can be many times that."}, "notes": ["The remaining notes are on the crystal's structure and ground state.", "With spin–orbit coupling a gap in r²SCAN+rVV10 is usually too narrow, so it needn't be nearer the real one than the gap without."], "caution": "Some of these results are doubtful; see the notes after them.", "structure": {"origin_choice": 2, "cell": {"a": 8.254, "b": 11.663, "c": 24.683}, "sites": [["Sc", "16g", 0.125, 0.125, 0.0429], ["Sc", "16g", 0.125, 0.125, 0.3746], ["Te", "16e", 0.378, 0.125, 0.125], ["Te", "32h", 0.1247, 0.375, 0.5419]], "relaxed_in": "r²SCAN+rVV10", "starting_structure": "a measured one from the Crystallography Open Database"}, "values": {"gap_slope_with_pressure_meV_per_GPa": -101, "gap_slope_with_log_volume_eV": 4.17, "least_direct_gap_slope_with_log_volume_eV": 4.17, "hydrostatic_bulk_modulus_GPa": 41.2}, "ground_state": {"method": "r²SCAN+rVV10", "program": "dft", "energy_above_hull_meV_per_atom": 0, "band_gap_eV": 0.24, "band_gap_with_spin_orbit_eV": 0.0, "magnetic_order": "none"}, "notes_on_the_results": {"notes": ["With 1% less and more volume (steps of 0.01 in ln V), and the shape and atoms relaxed, the pressure changes by +0.42 and −0.40 GPa, which is a bulk modulus of 41.2 GPa. Each 1% of volume changes a by 0.37%, b by 0.31% and c by 0.31%.", "The r²SCAN+rVV10 gap changes by −42 meV when squeezed and by +41 meV when stretched, so dE/d ln V is 4.17 eV and dE/dP is −101.2 meV per GPa.", "The gap stays direct, so the least direct gap has nearly the same slope.", "Spin–orbit coupling closes the gap in r²SCAN+rVV10, so these values, which leave it out, may be far off.", "The remaining notes are on the crystal's structure and ground state.", "In r²SCAN+rVV10, a gap as narrow as this crystal's is often half the real one, or less."]}, "run_times": {"this_property": ["r²SCAN+rVV10 relaxation in a fixed cell, 6 runs (20 atoms, 96 k-points): from 22 s (1 step) to 3.1 min (5 steps) on 16 vCPUs, summing to 8.6 min.", "r²SCAN+rVV10 single point with band energies, 3 runs (20 atoms, 48 k-points, bands at 63 k-points): 19 to 49 s each on 16 vCPUs (AMD EPYC), summing to 1.7 min.", "Together these used 2.7 vCPU-hours."]}}